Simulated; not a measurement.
{"formula": "YbTl", "space_group": "Pm-3m", "property": "surface energy and work function", "of": {"face": "(1 0 0)", "termination": "half a plane of Tl, with Yb at 1.90 Å beneath it as cut"}, "method": {"name": "r²SCAN on a slab", "program": "dft", "known_error": "In our r²SCAN tests, work functions were 0.2 eV too low on average and up to 0.7 (37 faces of 16 crystals), and five elements' mean surface energies within 21% of measurement; compounds' are untested."}, "notes": ["The surface stress is rough: in our test on one face of a metal, it went from 0.8 to 1.9 N/m with the mesh and the thickness.", "The cut leaves half of one plane on each side, and a face that ends in a whole plane can have very different values.", "The cut breaks 27.7 Yb–Tl (3.29 Å), 13.9 Tl–Tl (3.80 Å) and 6.9 Yb–Yb (3.80 Å) bonds per nm², for the two new faces together.", "The slab is bare and stoichiometric. A learned potential (PET-OMat) chose its cut and starting positions, from which r²SCAN relaxed it. A reconstruction may have been missed, and no other thickness was tried.", "The values leave out spin–orbit coupling.", "The remaining notes are on the crystal's structure and ground state.", "r²SCAN binds trivalent Yb too weakly, by about 0.6 eV for each Yb atom beyond its usual error, and divalent YbCl₂ by 0.4, in our tests against measurement. It also puts Yb's filled 4f levels too high, which narrows the gap of a compound of divalent Yb or closes it."], "caution": "The crystal's structure or ground state is in some doubt; see the notes after the results.", "values": {"surface_energy_J_per_m2": 1.05, "work_function_eV": 3.95, "tensile_surface_stress_averaged_over_directions_N_per_m": 0.4, "outer_atoms_move_out_from_slab_middle_A": {"Tl": -0.08}}, "structure": {"cell": {"a": 3.8}, "sites": [["Yb", "1a", 0, 0, 0], ["Tl", "1b", 0.5, 0.5, 0.5]], "relaxed_in": "r²SCAN", "starting_structure": "a measured one from the Crystallography Open Database", "slab": {"atoms": 16, "thickness_A": 15.2, "surface_cell": {"a": 3.8, "b": 7.6, "gamma": 90.0}}}, "ground_state": {"method": "r²SCAN", "program": "dft", "energy_above_hull_meV_per_atom": 0, "magnetic_order": "none"}, "notes_on_the_results": {"notes": ["Another cut of this face gives 0.96 J/m², as the mean of its two sides.", "The remaining notes are on the crystal's structure and ground state.", "Spin–orbit coupling takes the ground state's density of states at the Fermi level from 0.71 to 1.44 per eV per atom. So large a change may come from a sharp peak, and is then unreliable."]}, "run_times": {"this_property": ["The learned potential PET-OMat, first guess at the structure, which DFT may not use (2 atoms): 8 s on 4 vCPUs (AMD EPYC).", "The learned potential PET-OMat, screening and relaxations of candidate slabs, 3 runs (at most 112 atoms): from 20 s (1 face) to 62 s (8 faces) on 16 vCPUs (AMD EPYC), summing to 1.8 min.", "r²SCAN relaxation in a fixed cell, 4 runs (cell with vacuum): from 10 s (12 atoms, 70 k-points, 4 steps) to 35 s (28 atoms, 28 k-points, 5 steps) on 16 vCPUs, summing to 76 s.", "r²SCAN relaxation in a fixed cell (8 atoms, 100 k-points, cell with vacuum, 4 steps): 47 s on 4 vCPUs (Intel Xeon).", "r²SCAN single point, 4 runs (cell with vacuum): from 13 s (12 atoms, 165 k-points) to 37 s (28 atoms, 66 k-points) on 16 vCPUs (AMD EPYC), summing to 99 s.", "r²SCAN single point, 6 runs: from 17 s (2 atoms, 4,050 k-points) to 1.9 min (4 atoms, 1,980 k-points) on 4 vCPUs (Intel Xeon), summing to 5.3 min.", "Together these used 1.7 vCPU-hours.", "These runs were for 5 cuts of its faces together."]}}